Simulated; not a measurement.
{"formula": "BaSnO2", "space_group": "P2_1/c", "property": "Seebeck coefficient against doping and temperature", "of": {"carriers": "electrons"}, "method": {"name": "Boltzmann equation at a constant relaxation time, on r²SCAN's bands with spin–orbit coupling", "program": "The DFT code and BoltzTraP2 26.3.1", "known_error": "In our only tests with gaps over 1 eV in r²SCAN, on three oxides and TiCoSb, whose gaps reach 2.2 eV, it fell short of all 14 measured coefficients, typically by a third. Our checks add no k-points between the lines that a note describes, so a value can occasionally be off by several times what they show, above all where many bands cross near an edge, as in a supercell."}, "notes": ["Each mass is that of one parabolic band with as many electrons and the same conductivity or Seebeck coefficient.", "The values without an axis are for grains of all orientations side by side. In so low a symmetry the axes are the conductivity's principal ones, which are found anew at each doping and temperature.", "While one sign of carrier conducts, the coefficient depends on how the relaxation time changes with energy, and not on its length. The second set of values has scattering in proportion to the density of states, which in doped crystals missed measurements by more, nearly always falling short, and sometimes had the wrong sign.", "Doping only moves the Fermi level in the static crystal's bands, which is crude at 10²¹ per cm³. Phonon drag and polarons are left out, and whether the crystal can be so doped or so heated isn't calculated.", "The remaining notes are on the crystal's structure and ground state.", "The gap in r²SCAN is typically 20 to 30% too narrow, by our tests."], "values": {"net_doping_per_cm3": [1e+18, 1e+19, 1e+20, 1e+21], "seebeck_coefficient_microvolt_per_K": {"300 K": [-466, -272, -112, -30], "600 K": [-572, -376, -194, -61], "900 K": [-634, -437, -246, -90]}, "seebeck_coefficient_with_scattering_by_density_of_states_microvolt_per_K": {"300 K": [-413, -220, -64, -16], "600 K": [-504, -308, -130, -28], "900 K": [-563, -366, -180, -41]}, "seebeck_coefficient_by_axis_microvolt_per_K": {"best conducting": {"300 K": [-466, -272, -112, -32], "600 K": [-572, -376, -194, -60], "900 K": [-634, -436, -246, -89]}, "second": {"300 K": [-469, -275, -117, -28], "600 K": [-580, -384, -202, -62], "900 K": [-643, -445, -254, -91]}, "third": {"300 K": [-456, -261, -91, -27], "600 K": [-538, -341, -155, -57], "900 K": [-594, -396, -206, -89]}}, "conductivity_over_relaxation_time_1e18_per_ohm_m_s": {"300 K": [0.04, 0.4, 3.8, 32], "600 K": [0.038, 0.38, 3.7, 32], "900 K": [0.036, 0.36, 3.5, 30]}, "conductivity_over_relaxation_time_by_axis_1e18_per_ohm_m_s": {"best conducting": {"300 K": [0.058, 0.58, 5.6, 46], "600 K": [0.055, 0.55, 5.3, 45], "900 K": [0.052, 0.52, 5.1, 43]}, "second": {"300 K": [0.048, 0.48, 4.7, 46], "600 K": [0.047, 0.47, 4.7, 45], "900 K": [0.046, 0.46, 4.6, 42]}, "third": {"300 K": [0.014, 0.14, 1.2, 4.5], "600 K": [0.011, 0.11, 0.97, 4.7], "900 K": [0.0089, 0.088, 0.8, 4.7]}}, "undoped_seebeck_coefficient_microvolt_per_K": {"900 K": -184}, "undoped_seebeck_coefficient_with_scattering_by_density_of_states_microvolt_per_K": {"900 K": -566}, "undoped_seebeck_coefficient_by_axis_microvolt_per_K": {"best conducting": {"900 K": -313}, "second": {"900 K": -923}, "third": {"900 K": 794}}, "undoped_conductivity_over_relaxation_time_1e18_per_ohm_m_s": {"900 K": 0.0001}, "undoped_conductivity_over_relaxation_time_by_axis_1e18_per_ohm_m_s": {"best conducting": {"900 K": 0.00012}, "second": {"900 K": 9.9e-05}, "third": {"900 K": 9.1e-05}}, "undoped_carriers_of_each_sign_per_cm3": {"900 K": 1700000000000000.0}, "fermi_level_above_the_conduction_band_bottom_eV": {"300 K": [-0.07, -0.01, 0.09, 0.34], "600 K": [-0.21, -0.09, 0.06, 0.33], "900 K": [-0.37, -0.19, 0.01, 0.32]}, "conductivity_mass_in_electron_masses": {"300 K": [0.7, 0.7, 0.74, 0.87], "600 K": [0.74, 0.75, 0.77, 0.89], "900 K": [0.79, 0.79, 0.81, 0.94]}, "seebeck_mass_in_electron_masses": {"300 K": [0.81, 0.81, 0.89, 0.99], "600 K": [0.92, 0.93, 0.98, 1.0], "900 K": [0.99, 1.0, 1.0, 1.1]}, "highest_power_factor_over_relaxation_time_1e10_W_per_m_K2_s": {"300 K": 5.6, "600 K": 16, "900 K": 28}, "doping_at_that_power_factor_per_cm3": {"300 K": 3e+20, "600 K": 3e+20, "900 K": 4e+20}, "seebeck_coefficient_at_that_power_factor_microvolt_per_K": {"300 K": -69, "600 K": -122, "900 K": -144}, "with_a_coefficient_of_at_least_100_microvolt_per_K": {"highest_power_factor_over_relaxation_time_1e10_W_per_m_K2_s": {"300 K": 4.9}, "doping_at_that_power_factor_per_cm3": {"300 K": 1e+20}, "seebeck_coefficient_at_that_power_factor_microvolt_per_K": {"300 K": -101}}, "gap_of_these_bands_eV": 1.8}, "structure": {"cell": {"a": 5.268, "b": 11.015, "c": 5.464, "beta": 92.37}, "sites": [["Ba", "4e", 0.0149, 0.1263, 0.2418], ["Sn", "4e", 0.4893, 0.6285, 0.7556], ["O", "4e", 0.1221, 0.1288, 0.7329], ["O", "4e", 0.448, 0.6979, 0.1063]], "relaxed_in": "r²SCAN", "starting_structure": "a calculated one from the Open Quantum Materials Database"}, "ground_state": {"method": "r²SCAN", "program": "dft", "energy_above_hull_meV_per_atom": 89, "magnetic_order": "none"}, "notes_on_the_results": {"notes": ["The bands have a gap of 1.80 eV, against a gap of 1.80 eV without spin–orbit coupling.", "Within 0.3 eV of their bottom, the conduction bands have minima at the zone-boundary point k = (0.5, 0, 0) (one valley). Here k is in the reciprocal axes of the conventional cell. Valleys with a barrier of under 15 meV between them count as one. Where two bands cross, the interpolation can make the crossing look like a valley.", "The sums count the calculated bands' states within 1.2 eV of the band edges, with BoltzTraP2's limit on the Fermi function's argument (fd._FD_XMAX) set to 60. For the second set, our script finds the mean squared velocity at each energy in bins of 0.005 meV, on up to eight randomly shifted k-meshes.", "BoltzTraP2 interpolated the bands from 1,144 k-points that symmetry leaves distinct, and misses further points near the edges by about 1 meV. The crystal's lattice planes lie up to 11.0 Å apart, so each k-point near a band edge was put on a line of 16 across the zone, at right angles to those planes. As a check, the sums were repeated with lines of half as many, and with a Fourier series that is smoother from one line to the next, each time with other random shifts. That changes the given tables of Seebeck coefficients and conductivities by 3% or less, with a coefficient's size taken as at least 86 μV/K and at most 500.", "The undoped values hang on the gap, and the coefficient above all on the assumption that electrons and holes have the same relaxation time. At 900 K they hold only for a perfect crystal, since a real one's defects can outnumber so few carriers. At 300 and 600 K so few carriers cross the gap that they aren't given.", "The highest power factor is sought among the dopings of 10¹⁷ to 10²¹ per cm³ that give the coefficient the carriers' own sign, and leave the Fermi level within 0.5 eV of the gap. At 300 K its coefficient is under 100 μV/K in size, so the carriers' own conduction of heat would leave a poor thermoelectric."]}, "run_times": {"this_property": ["r²SCAN+SOC single point with band energies, 3 runs (16 atoms, 36 k-points): from 36 s (bands at 52 k-points) to 1.8 min (bands at 151 k-points) on 16 vCPUs (Intel Xeon), summing to 3.7 min.", "r²SCAN+SOC single point with band energies, 4 runs (16 atoms, 36 k-points, bands at 216 k-points): 81 s to 3.6 min each on 16 vCPUs (Intel Xeon), summing to 11 min.", "BoltzTraP2, band interpolation and Boltzmann transport, 3 runs (16 atoms, 7 bands): from 10 s (612 irreducible k-points) to 23 s (1,144 irreducible k-points) on 4 vCPUs, summing to 52 s.", "BoltzTraP2, band interpolation and search for valleys (16 atoms, 7 bands, 286 irreducible k-points): 2 s on 4 vCPUs (AMD EPYC).", "Together these used 3.9 vCPU-hours."]}}